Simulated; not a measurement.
{"formula": "Zr3Cu2Zn", "space_group": "Cmmm", "property": "magnetic ground state among collinear orders", "method": {"name": "r²SCAN", "program": "dft", "known_error": "On metals with no moment on V to Ni or in an f shell in our tests, it told rightly whether a magnet has a net moment or is an antiferromagnet in 4 of 7, gave moments to 7 of 18 that have no magnetic order, and made weak magnets' moments several times too large. Its competing phases and elements may have used any of our builds. Put on one zero, their energies agreed within 0.13 meV per atom in nine of ten, but about one magnetic run in fifty ended in another state."}, "notes": ["The moments are spins alone, and a site's is that within a sphere whose radius is about 0.4 of its atom's shortest bond.", "A label such as Zr1 counts that element's sites, in the structure's order.", "r²SCAN can give a metal moments that are too large, or that the real one lacks, and can choose the wrong order."], "caution": "Some of these results are doubtful; see the notes after them.", "values": {"magnetic_order": "ferromagnetic", "kind_of_order_is_decided_in_this_method": true, "net_moment_μB_per_formula_unit": 1.67, "magnetisation_T": 0.18, "site_moments_μB": {"Zr1": 0.1, "Zr2": 0.4, "Cu": 0.08}, "spin_polarisation_at_fermi_level_percent": -33, "list_of_orders": [{"order": "parallel spins", "energy_meV_per_magnetic_atom": 0}, {"order": "spins opposed in none of the Zr2–Zr2 pairs at 3.20 Å, none at 3.26 Å and all at 4.78 Å", "energy_meV_per_magnetic_atom": 10.5}, {"order": "spins opposed in none of the Zr2–Zr2 pairs at 3.20 Å, all at 3.26 Å and none at 4.78 Å (0.3 μB on Zr)", "energy_meV_per_magnetic_atom": 19.9}, {"order": "spins opposed in none of the Zr2–Zr2 pairs at 3.20 Å, all at 3.26 Å and all at 4.78 Å (0.3 μB on Zr)", "energy_meV_per_magnetic_atom": 22}]}, "structure": {"cell": {"a": 4.678, "b": 13.932, "c": 3.263}, "sites": [["Zr", "2a", 0, 0, 0], ["Zr", "4i", 0, 0.3283, 0], ["Cu", "4j", 0, 0.1591, 0.5], ["Zn", "2c", 0.5, 0, 0.5]], "relaxed_in": "r²SCAN", "starting_structure": "a calculated one from the Alexandria database"}, "ground_state": {"method": "r²SCAN", "program": "dft", "energy_above_hull_meV_per_atom": 48}, "notes_on_the_results": {"notes": ["By their coarse meshes of k-points, the list's energies can be several meV off.", "The polarisation is averaged over about 0.1 eV, and is negative since it favours the minority spin.", "This is the lowest state found from 13 collinear starts. The list's distances and energies, per magnetic atom, are from rougher runs with fewer k-points, on the structure relaxed from parallel spins. With the two compared states relaxed and with the full k-points, the best other state lies 6.6 meV per magnetic atom higher. The list leaves out further states, from +25 up. The atoms that count as magnetic here are 2/3 of the Zr."]}}